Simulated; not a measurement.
{"formula": "TiCoGa5", "space_group": "P4/mmm", "property": "plasma frequency and Fermi velocity", "method": {"name": "r²SCAN", "program": "The DFT code and BoltzTraP2 26.3.1", "known_error": "In our tests on 28 metals, its plasma frequencies missed the measured ones by 13% in the median and were mostly too high, most of all in the magnets Fe and FeSn, at 1.7 and 2.6 times the measured."}, "notes": ["BoltzTraP2 interpolated the bands from 450 irreducible k-points. The sums over the Fermi surface are at 300 K, without spin–orbit coupling. The plasma frequency is Drude's, unscreened. All electrons are taken to have one mean free path λ, which isn't calculated. Correlations that make electrons heavier are left out."], "structure": {"cell": {"a": 4.03, "c": 6.429}, "sites": [["Ti", "1a", 0, 0, 0], ["Co", "1b", 0, 0, 0.5], ["Ga", "1c", 0.5, 0.5, 0], ["Ga", "4i", 0, 0.5, 0.2974]], "relaxed_in": "r²SCAN", "starting_structure": "a calculated one from the Materials Project"}, "values": {"plasma_frequency_eV": 4.81, "rms_fermi_velocity_1e5_m_per_s": 6.11, "resistivity_times_mean_free_path_1e-16_ohm_m2": 13.5, "lowest_plasma_frequency_eV": 3.64, "highest_plasma_frequency_eV": 5.3, "resistivity_times_mean_free_path_along_best_axis_1e-16_ohm_m2": 11.4, "resistivity_times_mean_free_path_along_worst_axis_1e-16_ohm_m2": 21.5}, "ground_state": {"method": "r²SCAN", "program": "dft", "energy_above_hull_meV_per_atom": 0, "magnetic_order": "none"}, "notes_on_the_results": {"notes": ["The plasma frequency is 5.30 eV in the ab plane and 3.64 along c, with a root mean square of 4.81. On their own k-mesh, these sums have 0.35 states per eV and atom at the Fermi level.", "The resistivity times λ is 11.4 × 10⁻¹⁶ Ω m² in the ab plane and 21.5 along c, with a harmonic mean of 13.5."]}, "run_times": {"this_property": ["r²SCAN single point with band energies, 2 runs (7 atoms, 392 k-points): 10 s (bands at 75 k-points) and 10 s (bands at 180 k-points) on 4 vCPUs (AMD EPYC).", "r²SCAN single point with band energies, 3 runs (7 atoms, 392 k-points): from 10 s to 12 s (both of those: bands at 320 k-points) on 16 vCPUs (AMD EPYC), summing to 34 s.", "BoltzTraP2, band interpolation and Boltzmann transport, 3 runs (7 atoms, 5 bands): from 5 s (180 irreducible k-points) to 7 s (75 irreducible k-points) on 4 vCPUs (AMD EPYC), summing to 17 s.", "Together these used 12 vCPU-minutes."]}}